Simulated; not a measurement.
{"series": "Single H atoms in oxygen vacancies in amorphous In–Ga–Zn oxides with Ga:Zn = 1:2", "what_changes": "In's share of the cations, and the rate of cooling where the members' names differ in it", "about": "These values are gathered from the members' own records, and the series may have further members that aren't given here. A pair of members is compared in the methods that have both. The methods disagree on it if two put it in opposite orders, each by more than any stated margin, and it's otherwise too close to tell if one is within that margin. Signs are counted likewise. A percentage is null where the mean size is within the margin. Agreement between methods doesn't show that they're right.", "quantities": [{"quantity": "the share of sites that aren't at charge +1 with the Fermi level at the conduction edge, before any hop, in %", "methods_and_checks": ["Plane-wave PAW DFT, in periodic amorphous cells of about 72 metal atoms that a learned potential quenched and r²SCAN relaxed. r²SCAN found the structures, and the hybrids are single points there. DD-PBE0 has 1/ε∞ of exact exchange, and HISS is a double range-separated hybrid. \"HSE06, relaxed\" is no single point, but has each structure converged again in HSE06. At each charge DFT relaxed starting structures about the site, and for a full shell that stayed there a learned potential proposed more. The lowest form at the site was taken, which needn't be the lowest in the cell. Where hops were searched, it then settled, step by step, into any lower minimum that it reaches with its electrons kept, either over less than 0.2 eV or, if that minimum is no hop away, by a way no higher than its lowest hop. Values are for the settled form unless they say otherwise. Only forms with the H on metal were searched, and a hydroxyl beside trapped electrons may lie lower. Further electrons count as the defect's if a metal within 4.2 Å of the H has a good share of them, so their trap may be a new bond beside it. Some starts at −1 moved metals or an O by 1 to 3 Å to make room for one, and how fast such a form arises is unknown. The learned potential followed up only the first round of those starts, and only where that gave a new or lower form. A formation energy has the Fermi level at the conduction edge, counts O from ½O₂ and H from ½H₂ at rest, and has Kumagai and Oba's correction for a charge's images. A level (q/q′) is the Fermi level at which those charges tie. Levels are counted from the same method's conduction edge in the perfect cell, with its atoms at rest, so a negative one is in the gap and a positive one in the band. A site that traps nothing in r²SCAN counts as a donor in the hybrids too, in which no search was made. From each method's conduction edge, 29 levels lay on average 0.57 eV higher in r²SCAN than in the RPA with G₀W₀'s edge, and 0.40 higher in HSE06 (19 and 14% of G₀W₀'s gap). DD-PBE0's and HISS's differed from the RPA's by 2 and 5% of it (root mean squares), though their gaps are 17% wider. In a larger sample r²SCAN's offset from the RPA was about 60% greater in Ga₂O₃ than in In-rich films, and HSE06's 35% (from seven and eight levels), so both probably understate a fall in levels with Ga. Shallow forms may ionise in a larger cell, and are commonest in films with little Ga. We found no measured thermodynamic level or formation energy of this defect in an amorphous film, so those and their trends with composition are unchecked. In crystalline ZnO, r²SCAN makes H on an O site a shallow donor, as is observed. Five of hydrogen's harmonic wavenumbers in crystalline ZnO and In₂O₃ were 5.3% from measured ones in r²SCAN (root mean square, with the stretches' anharmonicity taken out), which just misses our bar of 5%. This defect's two were 8% low and 5% high. HSE06's gap of amorphous InGaZnO₄ is 21% under measured ones, and DD-PBE0's and HISS's are 8 to 9% over."], "members": [{"member": "In:Ga:Zn = 0:1:2, cooled at 30 K/ps", "note": "Of 21 sites.", "r²SCAN": 0.0, "HSE06": 0.0, "DD-PBE0": 81.0, "HISS": 57.0}, {"member": "In:Ga:Zn = 1:3:6, cooled at 10 K/ps", "note": "Of 24 sites.", "r²SCAN": 0.0, "HSE06": 0.0, "DD-PBE0": 46.0, "HISS": 25.0}, {"member": "In:Ga:Zn = 1:1:2, cooled at 30 K/ps", "note": "Of 24 sites.", "r²SCAN": 0.0, "HSE06": 0.0, "DD-PBE0": 29.0, "HISS": 17.0}, {"member": "In:Ga:Zn = 2:1:2, cooled at 10 K/ps", "note": "Of 21 sites.", "r²SCAN": 0.0, "HSE06": 0.0, "DD-PBE0": 0.0, "HISS": 0.0}, {"member": "In:Ga:Zn = 3:1:2, cooled at 10 K/ps", "note": "Of 21 sites.", "r²SCAN": 0.0, "HSE06": 0.0, "DD-PBE0": 0.0, "HISS": 0.0}], "agreement": {"margin": 15.0, "all methods": {"on_each_member's_sign": {"agree": 0, "disagree": 0, "too_close_to_tell": 5}, "on_each_pair's_order": {"agree": 0, "disagree": 0, "too_close_to_tell": 10}}, "HSE06 against r²SCAN": {"on_each_member's_sign": {"agree": 0, "disagree": 0, "too_close_to_tell": 5}, "on_each_pair's_order": {"agree": 0, "disagree": 0, "too_close_to_tell": 10}, "mean_difference": 0.0, "mean_absolute_difference_as_percent_of_the_mean_size": null, "mean_absolute_difference_in_changes_between_members_as_percent_of_their_mean_size": null}, "DD-PBE0 against r²SCAN": {"on_each_member's_sign": {"agree": 0, "disagree": 0, "too_close_to_tell": 5}, "on_each_pair's_order": {"agree": 0, "disagree": 0, "too_close_to_tell": 10}, "mean_difference": 31.2, "mean_absolute_difference_as_percent_of_the_mean_size": null, "mean_absolute_difference_in_changes_between_members_as_percent_of_their_mean_size": null}, "HISS against r²SCAN": {"on_each_member's_sign": {"agree": 0, "disagree": 0, "too_close_to_tell": 5}, "on_each_pair's_order": {"agree": 0, "disagree": 0, "too_close_to_tell": 10}, "mean_difference": 19.8, "mean_absolute_difference_as_percent_of_the_mean_size": null, "mean_absolute_difference_in_changes_between_members_as_percent_of_their_mean_size": null}}}, {"quantity": "the mean over sites of the level (+1/−1) from the conduction edge, in eV", "methods_and_checks": ["Plane-wave PAW DFT, in periodic amorphous cells of about 72 metal atoms that a learned potential quenched and r²SCAN relaxed. r²SCAN found the structures, and the hybrids are single points there. DD-PBE0 has 1/ε∞ of exact exchange, and HISS is a double range-separated hybrid. \"HSE06, relaxed\" is no single point, but has each structure converged again in HSE06. At each charge DFT relaxed starting structures about the site, and for a full shell that stayed there a learned potential proposed more. The lowest form at the site was taken, which needn't be the lowest in the cell. Where hops were searched, it then settled, step by step, into any lower minimum that it reaches with its electrons kept, either over less than 0.2 eV or, if that minimum is no hop away, by a way no higher than its lowest hop. Values are for the settled form unless they say otherwise. Only forms with the H on metal were searched, and a hydroxyl beside trapped electrons may lie lower. Further electrons count as the defect's if a metal within 4.2 Å of the H has a good share of them, so their trap may be a new bond beside it. Some starts at −1 moved metals or an O by 1 to 3 Å to make room for one, and how fast such a form arises is unknown. The learned potential followed up only the first round of those starts, and only where that gave a new or lower form. A formation energy has the Fermi level at the conduction edge, counts O from ½O₂ and H from ½H₂ at rest, and has Kumagai and Oba's correction for a charge's images. A level (q/q′) is the Fermi level at which those charges tie. Levels are counted from the same method's conduction edge in the perfect cell, with its atoms at rest, so a negative one is in the gap and a positive one in the band. A site that has no such form, as one that traps nothing, has no value. Two sites of a cell that give the same values, as where they lead to one form, count once. The methods share their sites, so they can agree on a difference that is only the sites' scatter, and the margin is only about one standard error of a difference. From each method's conduction edge, 29 levels lay on average 0.57 eV higher in r²SCAN than in the RPA with G₀W₀'s edge, and 0.40 higher in HSE06 (19 and 14% of G₀W₀'s gap). DD-PBE0's and HISS's differed from the RPA's by 2 and 5% of it (root mean squares), though their gaps are 17% wider. In a larger sample r²SCAN's offset from the RPA was about 60% greater in Ga₂O₃ than in In-rich films, and HSE06's 35% (from seven and eight levels), so both probably understate a fall in levels with Ga. Shallow forms may ionise in a larger cell, and are commonest in films with little Ga. We found no measured thermodynamic level or formation energy of this defect in an amorphous film, so those and their trends with composition are unchecked. In crystalline ZnO, r²SCAN makes H on an O site a shallow donor, as is observed. Five of hydrogen's harmonic wavenumbers in crystalline ZnO and In₂O₃ were 5.3% from measured ones in r²SCAN (root mean square, with the stretches' anharmonicity taken out), which just misses our bar of 5%. This defect's two were 8% low and 5% high. HSE06's gap of amorphous InGaZnO₄ is 21% under measured ones, and DD-PBE0's and HISS's are 8 to 9% over."], "members": [{"member": "In:Ga:Zn = 0:1:2, cooled at 30 K/ps", "note": "Over 21 of 21 sites, with a standard error of about 0.04. At 4 of those 21 sites it rests on a form that is shallow in r²SCAN, with a filled level over the conduction edge or within 0.3 eV of it, and half or more of such forms ionised in a larger cell.", "r²SCAN": 0.52, "HSE06": 0.27, "DD-PBE0": -0.2, "HISS": 0.0, "HSE06, relaxed": 0.26}, {"member": "In:Ga:Zn = 1:3:6, cooled at 10 K/ps", "note": "Over 24 of 24 sites, with a standard error of about 0.04. At 7 of those 24 sites it rests on a form that is shallow in r²SCAN, with a filled level over the conduction edge or within 0.3 eV of it, and half or more of such forms ionised in a larger cell.", "r²SCAN": 0.67, "HSE06": 0.44, "DD-PBE0": 0.01, "HISS": 0.17, "HSE06, relaxed": 0.41}, {"member": "In:Ga:Zn = 1:1:2, cooled at 30 K/ps", "note": "Over 22 of 24 sites, with a standard error of about 0.05. At 1 of the film's sites the form at charge −1 lies over 1 eV above another trap that its search found, and such sites raise the mean. At 10 of those 22 sites it rests on a form that is shallow in r²SCAN, with a filled level over the conduction edge or within 0.3 eV of it, and half or more of such forms ionised in a larger cell.", "r²SCAN": 0.73, "HSE06": 0.52, "DD-PBE0": 0.12, "HISS": 0.25, "HSE06, relaxed": 0.49}, {"member": "In:Ga:Zn = 2:1:2, cooled at 10 K/ps", "note": "Over 20 of 21 sites, with a standard error of about 0.05. At 1 of the film's sites the form at charge −1 lies over 1 eV above another trap that its search found, and such sites raise the mean. At 12 of those 20 sites it rests on a form that is shallow in r²SCAN, with a filled level over the conduction edge or within 0.3 eV of it, and half or more of such forms ionised in a larger cell.", "r²SCAN": 0.97, "HSE06": 0.79, "DD-PBE0": 0.44, "HISS": 0.51, "HSE06, relaxed": 0.75}, {"member": "In:Ga:Zn = 3:1:2, cooled at 10 K/ps", "note": "Over 19 of 21 sites, with a standard error of about 0.05. At 15 of those 19 sites it rests on a form that is shallow in r²SCAN, with a filled level over the conduction edge or within 0.3 eV of it, and half or more of such forms ionised in a larger cell.", "r²SCAN": 1.1, "HSE06": 0.93, "DD-PBE0": 0.6, "HISS": 0.65, "HSE06, relaxed": 0.88}], "agreement": {"margin": 0.08, "all methods": {"on_each_member's_sign": {"agree": 3, "disagree": 1, "too_close_to_tell": 1}, "on_each_pair's_order": {"agree": 9, "disagree": 0, "too_close_to_tell": 1}}, "HSE06 against r²SCAN": {"on_each_member's_sign": {"agree": 5, "disagree": 0}, "on_each_pair's_order": {"agree": 9, "disagree": 0, "too_close_to_tell": 1}, "mean_difference": -0.208, "mean_absolute_difference_as_percent_of_the_mean_size": 26.1, "mean_absolute_difference_in_changes_between_members_as_percent_of_their_mean_size": 14.4}, "DD-PBE0 against r²SCAN": {"on_each_member's_sign": {"agree": 3, "disagree": 1, "too_close_to_tell": 1}, "on_each_pair's_order": {"agree": 9, "disagree": 0, "too_close_to_tell": 1}, "mean_difference": -0.604, "mean_absolute_difference_as_percent_of_the_mean_size": 75.7, "mean_absolute_difference_in_changes_between_members_as_percent_of_their_mean_size": 39.0}, "HISS against r²SCAN": {"on_each_member's_sign": {"agree": 4, "disagree": 0, "too_close_to_tell": 1}, "on_each_pair's_order": {"agree": 9, "disagree": 0, "too_close_to_tell": 1}, "mean_difference": -0.482, "mean_absolute_difference_as_percent_of_the_mean_size": 60.4, "mean_absolute_difference_in_changes_between_members_as_percent_of_their_mean_size": 12.3}, "HSE06, relaxed against r²SCAN": {"on_each_member's_sign": {"agree": 5, "disagree": 0}, "on_each_pair's_order": {"agree": 9, "disagree": 0, "too_close_to_tell": 1}, "mean_difference": -0.24, "mean_absolute_difference_as_percent_of_the_mean_size": 30.1, "mean_absolute_difference_in_changes_between_members_as_percent_of_their_mean_size": 8.2}}}, {"quantity": "the mean over sites of the level (+1/−1) from the conduction edge once each charge has made the most downhill of its lowest few hops, if any, in eV", "methods_and_checks": ["Plane-wave PAW DFT, in periodic amorphous cells of about 72 metal atoms that a learned potential quenched and r²SCAN relaxed. r²SCAN found the structures, and the hybrids are single points there. DD-PBE0 has 1/ε∞ of exact exchange, and HISS is a double range-separated hybrid. \"HSE06, relaxed\" is no single point, but has each structure converged again in HSE06. At each charge DFT relaxed starting structures about the site, and for a full shell that stayed there a learned potential proposed more. The lowest form at the site was taken, which needn't be the lowest in the cell. Where hops were searched, it then settled, step by step, into any lower minimum that it reaches with its electrons kept, either over less than 0.2 eV or, if that minimum is no hop away, by a way no higher than its lowest hop. Values are for the settled form unless they say otherwise. Only forms with the H on metal were searched, and a hydroxyl beside trapped electrons may lie lower. Further electrons count as the defect's if a metal within 4.2 Å of the H has a good share of them, so their trap may be a new bond beside it. Some starts at −1 moved metals or an O by 1 to 3 Å to make room for one, and how fast such a form arises is unknown. The learned potential followed up only the first round of those starts, and only where that gave a new or lower form. A formation energy has the Fermi level at the conduction edge, counts O from ½O₂ and H from ½H₂ at rest, and has Kumagai and Oba's correction for a charge's images. A level (q/q′) is the Fermi level at which those charges tie. Levels are counted from the same method's conduction edge in the perfect cell, with its atoms at rest, so a negative one is in the gap and a positive one in the band. A site that has no such form, as one that traps nothing, has no value. Two sites of a cell that give the same values, as where they lead to one form, count once. The methods share their sites, so they can agree on a difference that is only the sites' scatter, and the margin is only about one standard error of a difference. From each method's conduction edge, 29 levels lay on average 0.57 eV higher in r²SCAN than in the RPA with G₀W₀'s edge, and 0.40 higher in HSE06 (19 and 14% of G₀W₀'s gap). DD-PBE0's and HISS's differed from the RPA's by 2 and 5% of it (root mean squares), though their gaps are 17% wider. In a larger sample r²SCAN's offset from the RPA was about 60% greater in Ga₂O₃ than in In-rich films, and HSE06's 35% (from seven and eight levels), so both probably understate a fall in levels with Ga. Shallow forms may ionise in a larger cell, and are commonest in films with little Ga. We found no measured thermodynamic level or formation energy of this defect in an amorphous film, so those and their trends with composition are unchecked. In crystalline ZnO, r²SCAN makes H on an O site a shallow donor, as is observed. Five of hydrogen's harmonic wavenumbers in crystalline ZnO and In₂O₃ were 5.3% from measured ones in r²SCAN (root mean square, with the stretches' anharmonicity taken out), which just misses our bar of 5%. This defect's two were 8% low and 5% high. HSE06's gap of amorphous InGaZnO₄ is 21% under measured ones, and DD-PBE0's and HISS's are 8 to 9% over."], "members": [{"member": "In:Ga:Zn = 0:1:2, cooled at 30 K/ps", "note": "Over 20 of 21 sites, with a standard error of about 0.05. At 4 of those 20 sites it rests on a form that is shallow in r²SCAN, with a filled level over the conduction edge or within 0.3 eV of it, and half or more of such forms ionised in a larger cell.", "r²SCAN": 0.6, "HSE06": 0.36, "DD-PBE0": -0.12, "HISS": 0.07, "HSE06, relaxed": 0.35}, {"member": "In:Ga:Zn = 1:3:6, cooled at 10 K/ps", "note": "Over 23 of 24 sites, with a standard error of about 0.03. At 6 of those 23 sites it rests on a form that is shallow in r²SCAN, with a filled level over the conduction edge or within 0.3 eV of it, and half or more of such forms ionised in a larger cell.", "r²SCAN": 0.72, "HSE06": 0.51, "DD-PBE0": 0.07, "HISS": 0.21, "HSE06, relaxed": 0.48}, {"member": "In:Ga:Zn = 1:1:2, cooled at 30 K/ps", "note": "Over 21 of 24 sites, with a standard error of about 0.05. At 1 of the film's sites the form at charge −1 lies over 1 eV above another trap that its search found, and such sites raise the mean. At 10 of those 21 sites it rests on a form that is shallow in r²SCAN, with a filled level over the conduction edge or within 0.3 eV of it, and half or more of such forms ionised in a larger cell.", "r²SCAN": 0.85, "HSE06": 0.67, "DD-PBE0": 0.26, "HISS": 0.35, "HSE06, relaxed": 0.63}, {"member": "In:Ga:Zn = 2:1:2, cooled at 10 K/ps", "note": "Over 19 of 21 sites, with a standard error of about 0.06. At 1 of the film's sites the form at charge −1 lies over 1 eV above another trap that its search found, and such sites raise the mean. At 12 of those 19 sites it rests on a form that is shallow in r²SCAN, with a filled level over the conduction edge or within 0.3 eV of it, and half or more of such forms ionised in a larger cell.", "r²SCAN": 1.09, "HSE06": 0.94, "DD-PBE0": 0.59, "HISS": 0.65, "HSE06, relaxed": 0.9}, {"member": "In:Ga:Zn = 3:1:2, cooled at 10 K/ps", "note": "Over 18 of 21 sites, with a standard error of about 0.04. At 15 of those 18 sites it rests on a form that is shallow in r²SCAN, with a filled level over the conduction edge or within 0.3 eV of it, and half or more of such forms ionised in a larger cell.", "r²SCAN": 1.2, "HSE06": 1.04, "DD-PBE0": 0.71, "HISS": 0.75, "HSE06, relaxed": 1.0}], "agreement": {"margin": 0.09, "all methods": {"on_each_member's_sign": {"agree": 3, "disagree": 1, "too_close_to_tell": 1}, "on_each_pair's_order": {"agree": 10, "disagree": 0}}, "HSE06 against r²SCAN": {"on_each_member's_sign": {"agree": 5, "disagree": 0}, "on_each_pair's_order": {"agree": 10, "disagree": 0}, "mean_difference": -0.188, "mean_absolute_difference_as_percent_of_the_mean_size": 21.1, "mean_absolute_difference_in_changes_between_members_as_percent_of_their_mean_size": 14.6}, "DD-PBE0 against r²SCAN": {"on_each_member's_sign": {"agree": 3, "disagree": 1, "too_close_to_tell": 1}, "on_each_pair's_order": {"agree": 10, "disagree": 0}, "mean_difference": -0.59, "mean_absolute_difference_as_percent_of_the_mean_size": 66.1, "mean_absolute_difference_in_changes_between_members_as_percent_of_their_mean_size": 38.9}, "HISS against r²SCAN": {"on_each_member's_sign": {"agree": 4, "disagree": 0, "too_close_to_tell": 1}, "on_each_pair's_order": {"agree": 10, "disagree": 0}, "mean_difference": -0.486, "mean_absolute_difference_as_percent_of_the_mean_size": 54.5, "mean_absolute_difference_in_changes_between_members_as_percent_of_their_mean_size": 15.3}, "HSE06, relaxed against r²SCAN": {"on_each_member's_sign": {"agree": 5, "disagree": 0}, "on_each_pair's_order": {"agree": 10, "disagree": 0}, "mean_difference": -0.22, "mean_absolute_difference_as_percent_of_the_mean_size": 24.7, "mean_absolute_difference_in_changes_between_members_as_percent_of_their_mean_size": 10.2}}}, {"quantity": "the mean over sites of the formation energy at charge +1, in eV", "methods_and_checks": ["Plane-wave PAW DFT, in periodic amorphous cells of about 72 metal atoms that a learned potential quenched and r²SCAN relaxed. r²SCAN found the structures, and the hybrids are single points there. DD-PBE0 has 1/ε∞ of exact exchange, and HISS is a double range-separated hybrid. \"HSE06, relaxed\" is no single point, but has each structure converged again in HSE06. At each charge DFT relaxed starting structures about the site, and for a full shell that stayed there a learned potential proposed more. The lowest form at the site was taken, which needn't be the lowest in the cell. Where hops were searched, it then settled, step by step, into any lower minimum that it reaches with its electrons kept, either over less than 0.2 eV or, if that minimum is no hop away, by a way no higher than its lowest hop. Values are for the settled form unless they say otherwise. Only forms with the H on metal were searched, and a hydroxyl beside trapped electrons may lie lower. Further electrons count as the defect's if a metal within 4.2 Å of the H has a good share of them, so their trap may be a new bond beside it. Some starts at −1 moved metals or an O by 1 to 3 Å to make room for one, and how fast such a form arises is unknown. The learned potential followed up only the first round of those starts, and only where that gave a new or lower form. A formation energy has the Fermi level at the conduction edge, counts O from ½O₂ and H from ½H₂ at rest, and has Kumagai and Oba's correction for a charge's images. A level (q/q′) is the Fermi level at which those charges tie. Levels are counted from the same method's conduction edge in the perfect cell, with its atoms at rest, so a negative one is in the gap and a positive one in the band. A site that has no such form, as one that traps nothing, has no value. Two sites of a cell that give the same values, as where they lead to one form, count once. The methods share their sites, so they can agree on a difference that is only the sites' scatter, and the margin is only about one standard error of a difference. From each method's conduction edge, 29 levels lay on average 0.57 eV higher in r²SCAN than in the RPA with G₀W₀'s edge, and 0.40 higher in HSE06 (19 and 14% of G₀W₀'s gap). DD-PBE0's and HISS's differed from the RPA's by 2 and 5% of it (root mean squares), though their gaps are 17% wider. In a larger sample r²SCAN's offset from the RPA was about 60% greater in Ga₂O₃ than in In-rich films, and HSE06's 35% (from seven and eight levels), so both probably understate a fall in levels with Ga. Shallow forms may ionise in a larger cell, and are commonest in films with little Ga. We found no measured thermodynamic level or formation energy of this defect in an amorphous film, so those and their trends with composition are unchecked. In crystalline ZnO, r²SCAN makes H on an O site a shallow donor, as is observed. Five of hydrogen's harmonic wavenumbers in crystalline ZnO and In₂O₃ were 5.3% from measured ones in r²SCAN (root mean square, with the stretches' anharmonicity taken out), which just misses our bar of 5%. This defect's two were 8% low and 5% high. HSE06's gap of amorphous InGaZnO₄ is 21% under measured ones, and DD-PBE0's and HISS's are 8 to 9% over."], "members": [{"member": "In:Ga:Zn = 0:1:2, cooled at 30 K/ps", "note": "Over 21 of 21 sites, with a standard error of about 0.08.", "r²SCAN": 3.39, "HSE06": 3.53, "DD-PBE0": 4.07, "HISS": 4.1, "HSE06, relaxed": 3.54}, {"member": "In:Ga:Zn = 1:3:6, cooled at 10 K/ps", "note": "Over 24 of 24 sites, with a standard error of about 0.07.", "r²SCAN": 3.29, "HSE06": 3.39, "DD-PBE0": 3.87, "HISS": 3.98, "HSE06, relaxed": 3.41}, {"member": "In:Ga:Zn = 1:1:2, cooled at 30 K/ps", "note": "Over 24 of 24 sites, with a standard error of about 0.08.", "r²SCAN": 3.08, "HSE06": 3.16, "DD-PBE0": 3.61, "HISS": 3.79, "HSE06, relaxed": 3.19}, {"member": "In:Ga:Zn = 2:1:2, cooled at 10 K/ps", "note": "Over 21 of 21 sites, with a standard error of about 0.08.", "r²SCAN": 2.88, "HSE06": 2.91, "DD-PBE0": 3.29, "HISS": 3.51, "HSE06, relaxed": 2.94}, {"member": "In:Ga:Zn = 3:1:2, cooled at 10 K/ps", "note": "Over 20 of 21 sites, with a standard error of about 0.06.", "r²SCAN": 2.74, "HSE06": 2.74, "DD-PBE0": 3.09, "HISS": 3.33, "HSE06, relaxed": 2.78}], "agreement": {"margin": 0.11, "all methods": {"on_each_member's_sign": {"agree": 5, "disagree": 0}, "on_each_pair's_order": {"agree": 9, "disagree": 0, "too_close_to_tell": 1}}, "HSE06 against r²SCAN": {"on_each_member's_sign": {"agree": 5, "disagree": 0}, "on_each_pair's_order": {"agree": 9, "disagree": 0, "too_close_to_tell": 1}, "mean_difference": 0.07, "mean_absolute_difference_as_percent_of_the_mean_size": 2.3, "mean_absolute_difference_in_changes_between_members_as_percent_of_their_mean_size": 20.5}, "DD-PBE0 against r²SCAN": {"on_each_member's_sign": {"agree": 5, "disagree": 0}, "on_each_pair's_order": {"agree": 9, "disagree": 0, "too_close_to_tell": 1}, "mean_difference": 0.51, "mean_absolute_difference_as_percent_of_the_mean_size": 16.6, "mean_absolute_difference_in_changes_between_members_as_percent_of_their_mean_size": 48.5}, "HISS against r²SCAN": {"on_each_member's_sign": {"agree": 5, "disagree": 0}, "on_each_pair's_order": {"agree": 9, "disagree": 0, "too_close_to_tell": 1}, "mean_difference": 0.666, "mean_absolute_difference_as_percent_of_the_mean_size": 21.7, "mean_absolute_difference_in_changes_between_members_as_percent_of_their_mean_size": 18.7}, "HSE06, relaxed against r²SCAN": {"on_each_member's_sign": {"agree": 5, "disagree": 0}, "on_each_pair's_order": {"agree": 9, "disagree": 0, "too_close_to_tell": 1}, "mean_difference": 0.096, "mean_absolute_difference_as_percent_of_the_mean_size": 3.1, "mean_absolute_difference_in_changes_between_members_as_percent_of_their_mean_size": 16.4}}}, {"quantity": "the mean over sites of the formation energy at charge −1, in eV", "methods_and_checks": ["Plane-wave PAW DFT, in periodic amorphous cells of about 72 metal atoms that a learned potential quenched and r²SCAN relaxed. r²SCAN found the structures, and the hybrids are single points there. DD-PBE0 has 1/ε∞ of exact exchange, and HISS is a double range-separated hybrid. \"HSE06, relaxed\" is no single point, but has each structure converged again in HSE06. At each charge DFT relaxed starting structures about the site, and for a full shell that stayed there a learned potential proposed more. The lowest form at the site was taken, which needn't be the lowest in the cell. Where hops were searched, it then settled, step by step, into any lower minimum that it reaches with its electrons kept, either over less than 0.2 eV or, if that minimum is no hop away, by a way no higher than its lowest hop. Values are for the settled form unless they say otherwise. Only forms with the H on metal were searched, and a hydroxyl beside trapped electrons may lie lower. Further electrons count as the defect's if a metal within 4.2 Å of the H has a good share of them, so their trap may be a new bond beside it. Some starts at −1 moved metals or an O by 1 to 3 Å to make room for one, and how fast such a form arises is unknown. The learned potential followed up only the first round of those starts, and only where that gave a new or lower form. A formation energy has the Fermi level at the conduction edge, counts O from ½O₂ and H from ½H₂ at rest, and has Kumagai and Oba's correction for a charge's images. A level (q/q′) is the Fermi level at which those charges tie. Levels are counted from the same method's conduction edge in the perfect cell, with its atoms at rest, so a negative one is in the gap and a positive one in the band. A site that has no such form, as one that traps nothing, has no value. Two sites of a cell that give the same values, as where they lead to one form, count once. The methods share their sites, so they can agree on a difference that is only the sites' scatter, and the margin is only about one standard error of a difference. From each method's conduction edge, 29 levels lay on average 0.57 eV higher in r²SCAN than in the RPA with G₀W₀'s edge, and 0.40 higher in HSE06 (19 and 14% of G₀W₀'s gap). DD-PBE0's and HISS's differed from the RPA's by 2 and 5% of it (root mean squares), though their gaps are 17% wider. In a larger sample r²SCAN's offset from the RPA was about 60% greater in Ga₂O₃ than in In-rich films, and HSE06's 35% (from seven and eight levels), so both probably understate a fall in levels with Ga. Shallow forms may ionise in a larger cell, and are commonest in films with little Ga. We found no measured thermodynamic level or formation energy of this defect in an amorphous film, so those and their trends with composition are unchecked. In crystalline ZnO, r²SCAN makes H on an O site a shallow donor, as is observed. Five of hydrogen's harmonic wavenumbers in crystalline ZnO and In₂O₃ were 5.3% from measured ones in r²SCAN (root mean square, with the stretches' anharmonicity taken out), which just misses our bar of 5%. This defect's two were 8% low and 5% high. HSE06's gap of amorphous InGaZnO₄ is 21% under measured ones, and DD-PBE0's and HISS's are 8 to 9% over."], "members": [{"member": "In:Ga:Zn = 0:1:2, cooled at 30 K/ps", "note": "Over 21 of 21 sites, with a standard error of about 0.07. At 4 of those 21 sites it rests on a form that is shallow in r²SCAN, with a filled level over the conduction edge or within 0.3 eV of it, and half or more of such forms ionised in a larger cell.", "r²SCAN": 4.43, "HSE06": 4.08, "DD-PBE0": 3.67, "HISS": 4.1, "HSE06, relaxed": 4.05}, {"member": "In:Ga:Zn = 1:3:6, cooled at 10 K/ps", "note": "Over 24 of 24 sites, with a standard error of about 0.06. At 7 of those 24 sites it rests on a form that is shallow in r²SCAN, with a filled level over the conduction edge or within 0.3 eV of it, and half or more of such forms ionised in a larger cell.", "r²SCAN": 4.62, "HSE06": 4.28, "DD-PBE0": 3.9, "HISS": 4.31, "HSE06, relaxed": 4.24}, {"member": "In:Ga:Zn = 1:1:2, cooled at 30 K/ps", "note": "Over 22 of 24 sites, with a standard error of about 0.11. At 1 of the film's sites the form at charge −1 lies over 1 eV above another trap that its search found, and such sites raise the mean. At 10 of those 22 sites it rests on a form that is shallow in r²SCAN, with a filled level over the conduction edge or within 0.3 eV of it, and half or more of such forms ionised in a larger cell.", "r²SCAN": 4.56, "HSE06": 4.23, "DD-PBE0": 3.88, "HISS": 4.31, "HSE06, relaxed": 4.19}, {"member": "In:Ga:Zn = 2:1:2, cooled at 10 K/ps", "note": "Over 20 of 21 sites, with a standard error of about 0.11. At 1 of the film's sites the form at charge −1 lies over 1 eV above another trap that its search found, and such sites raise the mean. At 12 of those 20 sites it rests on a form that is shallow in r²SCAN, with a filled level over the conduction edge or within 0.3 eV of it, and half or more of such forms ionised in a larger cell.", "r²SCAN": 4.81, "HSE06": 4.48, "DD-PBE0": 4.15, "HISS": 4.52, "HSE06, relaxed": 4.43}, {"member": "In:Ga:Zn = 3:1:2, cooled at 10 K/ps", "note": "Over 20 of 21 sites, with a standard error of about 0.09. At 15 of those 20 sites it rests on a form that is shallow in r²SCAN, with a filled level over the conduction edge or within 0.3 eV of it, and half or more of such forms ionised in a larger cell.", "r²SCAN": 4.94, "HSE06": 4.59, "DD-PBE0": 4.29, "HISS": 4.64, "HSE06, relaxed": 4.55}], "agreement": {"margin": 0.15, "all methods": {"on_each_member's_sign": {"agree": 5, "disagree": 0}, "on_each_pair's_order": {"agree": 7, "disagree": 0, "too_close_to_tell": 3}}, "HSE06 against r²SCAN": {"on_each_member's_sign": {"agree": 5, "disagree": 0}, "on_each_pair's_order": {"agree": 7, "disagree": 0, "too_close_to_tell": 3}, "mean_difference": -0.34, "mean_absolute_difference_as_percent_of_the_mean_size": 7.3, "mean_absolute_difference_in_changes_between_members_as_percent_of_their_mean_size": 4.7}, "DD-PBE0 against r²SCAN": {"on_each_member's_sign": {"agree": 5, "disagree": 0}, "on_each_pair's_order": {"agree": 7, "disagree": 0, "too_close_to_tell": 3}, "mean_difference": -0.694, "mean_absolute_difference_as_percent_of_the_mean_size": 14.9, "mean_absolute_difference_in_changes_between_members_as_percent_of_their_mean_size": 22.0}, "HISS against r²SCAN": {"on_each_member's_sign": {"agree": 5, "disagree": 0}, "on_each_pair's_order": {"agree": 7, "disagree": 0, "too_close_to_tell": 3}, "mean_difference": -0.296, "mean_absolute_difference_as_percent_of_the_mean_size": 6.3, "mean_absolute_difference_in_changes_between_members_as_percent_of_their_mean_size": 14.2}, "HSE06, relaxed against r²SCAN": {"on_each_member's_sign": {"agree": 5, "disagree": 0}, "on_each_pair's_order": {"agree": 7, "disagree": 0, "too_close_to_tell": 3}, "mean_difference": -0.38, "mean_absolute_difference_as_percent_of_the_mean_size": 8.1, "mean_absolute_difference_in_changes_between_members_as_percent_of_their_mean_size": 3.1}}}, {"quantity": "the mean over sites of the trapped electrons' Kohn–Sham level, where it's the highest filled one, at charge −1, from the conduction edge, in eV", "methods_and_checks": ["Plane-wave PAW DFT, in periodic amorphous cells of about 72 metal atoms that a learned potential quenched and r²SCAN relaxed. r²SCAN found the structures, and the hybrids are single points there. DD-PBE0 has 1/ε∞ of exact exchange, and HISS is a double range-separated hybrid. \"HSE06, relaxed\" is no single point, but has each structure converged again in HSE06. At each charge DFT relaxed starting structures about the site, and for a full shell that stayed there a learned potential proposed more. The lowest form at the site was taken, which needn't be the lowest in the cell. Where hops were searched, it then settled, step by step, into any lower minimum that it reaches with its electrons kept, either over less than 0.2 eV or, if that minimum is no hop away, by a way no higher than its lowest hop. Values are for the settled form unless they say otherwise. Only forms with the H on metal were searched, and a hydroxyl beside trapped electrons may lie lower. Further electrons count as the defect's if a metal within 4.2 Å of the H has a good share of them, so their trap may be a new bond beside it. Some starts at −1 moved metals or an O by 1 to 3 Å to make room for one, and how fast such a form arises is unknown. The learned potential followed up only the first round of those starts, and only where that gave a new or lower form. A formation energy has the Fermi level at the conduction edge, counts O from ½O₂ and H from ½H₂ at rest, and has Kumagai and Oba's correction for a charge's images. A level (q/q′) is the Fermi level at which those charges tie. Levels are counted from the same method's conduction edge in the perfect cell, with its atoms at rest, so a negative one is in the gap and a positive one in the band. A site that has no such form, as one that traps nothing, has no value. Two sites of a cell that give the same values, as where they lead to one form, count once. The methods share their sites, so they can agree on a difference that is only the sites' scatter, and the margin is only about one standard error of a difference. From each method's conduction edge, 29 levels lay on average 0.57 eV higher in r²SCAN than in the RPA with G₀W₀'s edge, and 0.40 higher in HSE06 (19 and 14% of G₀W₀'s gap). DD-PBE0's and HISS's differed from the RPA's by 2 and 5% of it (root mean squares), though their gaps are 17% wider. In a larger sample r²SCAN's offset from the RPA was about 60% greater in Ga₂O₃ than in In-rich films, and HSE06's 35% (from seven and eight levels), so both probably understate a fall in levels with Ga. Shallow forms may ionise in a larger cell, and are commonest in films with little Ga. We found no measured thermodynamic level or formation energy of this defect in an amorphous film, so those and their trends with composition are unchecked. In crystalline ZnO, r²SCAN makes H on an O site a shallow donor, as is observed. Five of hydrogen's harmonic wavenumbers in crystalline ZnO and In₂O₃ were 5.3% from measured ones in r²SCAN (root mean square, with the stretches' anharmonicity taken out), which just misses our bar of 5%. This defect's two were 8% low and 5% high. HSE06's gap of amorphous InGaZnO₄ is 21% under measured ones, and DD-PBE0's and HISS's are 8 to 9% over."], "members": [{"member": "In:Ga:Zn = 0:1:2, cooled at 30 K/ps", "note": "Over 21 of 21 sites, with a standard error of about 0.08. It leaves out any site whose level is buried in the valence band in one of these methods, and so may be too shallow. At 4 of those 21 sites it rests on a form that is shallow in r²SCAN, with a filled level over the conduction edge or within 0.3 eV of it, and half or more of such forms ionised in a larger cell.", "r²SCAN": -0.64, "HSE06": -1.37, "DD-PBE0": -2.44, "HISS": -1.94, "HSE06, relaxed": -1.37}, {"member": "In:Ga:Zn = 1:3:6, cooled at 10 K/ps", "note": "Over 23 of 24 sites, with a standard error of about 0.10. It leaves out any site whose level is buried in the valence band in one of these methods, and so may be too shallow. At 7 of those 23 sites it rests on a form that is shallow in r²SCAN, with a filled level over the conduction edge or within 0.3 eV of it, and half or more of such forms ionised in a larger cell.", "r²SCAN": -0.5, "HSE06": -1.2, "DD-PBE0": -2.16, "HISS": -1.76, "HSE06, relaxed": -1.22}, {"member": "In:Ga:Zn = 1:1:2, cooled at 30 K/ps", "note": "Over 22 of 24 sites, with a standard error of about 0.07. It leaves out any site whose level is buried in the valence band in one of these methods, and so may be too shallow. At 10 of those 22 sites it rests on a form that is shallow in r²SCAN, with a filled level over the conduction edge or within 0.3 eV of it, and half or more of such forms ionised in a larger cell.", "r²SCAN": -0.34, "HSE06": -1.0, "DD-PBE0": -1.88, "HISS": -1.53, "HSE06, relaxed": -1.04}, {"member": "In:Ga:Zn = 2:1:2, cooled at 10 K/ps", "note": "Over 20 of 21 sites, with a standard error of about 0.10. It leaves out any site whose level is buried in the valence band in one of these methods, and so may be too shallow. At 12 of those 20 sites it rests on a form that is shallow in r²SCAN, with a filled level over the conduction edge or within 0.3 eV of it, and half or more of such forms ionised in a larger cell.", "r²SCAN": -0.22, "HSE06": -0.8, "DD-PBE0": -1.56, "HISS": -1.31, "HSE06, relaxed": -0.89}, {"member": "In:Ga:Zn = 3:1:2, cooled at 10 K/ps", "note": "Over 20 of 21 sites, with a standard error of about 0.09. It leaves out any site whose level is buried in the valence band in one of these methods, and so may be too shallow. At 15 of those 20 sites it rests on a form that is shallow in r²SCAN, with a filled level over the conduction edge or within 0.3 eV of it, and half or more of such forms ionised in a larger cell.", "r²SCAN": -0.06, "HSE06": -0.58, "DD-PBE0": -1.3, "HISS": -1.06, "HSE06, relaxed": -0.71}], "agreement": {"margin": 0.14, "all methods": {"on_each_member's_sign": {"agree": 4, "disagree": 0, "too_close_to_tell": 1}, "on_each_pair's_order": {"agree": 8, "disagree": 0, "too_close_to_tell": 2}}, "HSE06 against r²SCAN": {"on_each_member's_sign": {"agree": 4, "disagree": 0, "too_close_to_tell": 1}, "on_each_pair's_order": {"agree": 8, "disagree": 0, "too_close_to_tell": 2}, "mean_difference": -0.638, "mean_absolute_difference_as_percent_of_the_mean_size": 181.3, "mean_absolute_difference_in_changes_between_members_as_percent_of_their_mean_size": 37.5}, "DD-PBE0 against r²SCAN": {"on_each_member's_sign": {"agree": 4, "disagree": 0, "too_close_to_tell": 1}, "on_each_pair's_order": {"agree": 8, "disagree": 0, "too_close_to_tell": 2}, "mean_difference": -1.52, "mean_absolute_difference_as_percent_of_the_mean_size": 430.7, "mean_absolute_difference_in_changes_between_members_as_percent_of_their_mean_size": 100.0}, "HISS against r²SCAN": {"on_each_member's_sign": {"agree": 4, "disagree": 0, "too_close_to_tell": 1}, "on_each_pair's_order": {"agree": 8, "disagree": 0, "too_close_to_tell": 2}, "mean_difference": -1.17, "mean_absolute_difference_as_percent_of_the_mean_size": 331.8, "mean_absolute_difference_in_changes_between_members_as_percent_of_their_mean_size": 53.5}, "HSE06, relaxed against r²SCAN": {"on_each_member's_sign": {"agree": 4, "disagree": 0, "too_close_to_tell": 1}, "on_each_pair's_order": {"agree": 8, "disagree": 0, "too_close_to_tell": 2}, "mean_difference": -0.694, "mean_absolute_difference_as_percent_of_the_mean_size": 197.2, "mean_absolute_difference_in_changes_between_members_as_percent_of_their_mean_size": 14.6}}}, {"quantity": "the mean over sites of the energy of filling the same site's vacancy from H₂, from charge 0 to +1, for each H and with electrons at the conduction edge, in eV", "methods_and_checks": ["Plane-wave PAW DFT, in periodic amorphous cells of about 72 metal atoms that a learned potential quenched and r²SCAN relaxed. r²SCAN found the structures, and the hybrids are single points there. DD-PBE0 has 1/ε∞ of exact exchange, and HISS is a double range-separated hybrid. \"HSE06, relaxed\" is no single point, but has each structure converged again in HSE06. At each charge DFT relaxed starting structures about the site, and for a full shell that stayed there a learned potential proposed more. The lowest form at the site was taken, which needn't be the lowest in the cell. Where hops were searched, it then settled, step by step, into any lower minimum that it reaches with its electrons kept, either over less than 0.2 eV or, if that minimum is no hop away, by a way no higher than its lowest hop. Values are for the settled form unless they say otherwise. Only forms with the H on metal were searched, and a hydroxyl beside trapped electrons may lie lower. Further electrons count as the defect's if a metal within 4.2 Å of the H has a good share of them, so their trap may be a new bond beside it. Some starts at −1 moved metals or an O by 1 to 3 Å to make room for one, and how fast such a form arises is unknown. The learned potential followed up only the first round of those starts, and only where that gave a new or lower form. A formation energy has the Fermi level at the conduction edge, counts O from ½O₂ and H from ½H₂ at rest, and has Kumagai and Oba's correction for a charge's images. A level (q/q′) is the Fermi level at which those charges tie. Levels are counted from the same method's conduction edge in the perfect cell, with its atoms at rest, so a negative one is in the gap and a positive one in the band. A site that has no such form, as one that traps nothing, has no value. Two sites of a cell that give the same values, as where they lead to one form, count once. The methods share their sites, so they can agree on a difference that is only the sites' scatter, and the margin is only about one standard error of a difference. From each method's conduction edge, 29 levels lay on average 0.57 eV higher in r²SCAN than in the RPA with G₀W₀'s edge, and 0.40 higher in HSE06 (19 and 14% of G₀W₀'s gap). DD-PBE0's and HISS's differed from the RPA's by 2 and 5% of it (root mean squares), though their gaps are 17% wider. In a larger sample r²SCAN's offset from the RPA was about 60% greater in Ga₂O₃ than in In-rich films, and HSE06's 35% (from seven and eight levels), so both probably understate a fall in levels with Ga. Shallow forms may ionise in a larger cell, and are commonest in films with little Ga. We found no measured thermodynamic level or formation energy of this defect in an amorphous film, so those and their trends with composition are unchecked. In crystalline ZnO, r²SCAN makes H on an O site a shallow donor, as is observed. Five of hydrogen's harmonic wavenumbers in crystalline ZnO and In₂O₃ were 5.3% from measured ones in r²SCAN (root mean square, with the stretches' anharmonicity taken out), which just misses our bar of 5%. This defect's two were 8% low and 5% high. HSE06's gap of amorphous InGaZnO₄ is 21% under measured ones, and DD-PBE0's and HISS's are 8 to 9% over."], "members": [{"member": "In:Ga:Zn = 0:1:2, cooled at 30 K/ps", "note": "Over 18 of 21 sites, with a standard error of about 0.06.", "r²SCAN": -0.36, "HSE06": -0.06, "DD-PBE0": 0.38, "HISS": 0.13, "HSE06, relaxed": -0.05}, {"member": "In:Ga:Zn = 1:3:6, cooled at 10 K/ps", "note": "Over 22 of 24 sites, with a standard error of about 0.06.", "r²SCAN": -0.55, "HSE06": -0.29, "DD-PBE0": 0.1, "HISS": -0.15, "HSE06, relaxed": -0.26}, {"member": "In:Ga:Zn = 1:1:2, cooled at 30 K/ps", "note": "Over 22 of 24 sites, with a standard error of about 0.08.", "r²SCAN": -0.48, "HSE06": -0.23, "DD-PBE0": 0.15, "HISS": -0.05, "HSE06, relaxed": -0.2}, {"member": "In:Ga:Zn = 2:1:2, cooled at 10 K/ps", "note": "Over 18 of 21 sites, with a standard error of about 0.06.", "r²SCAN": -0.78, "HSE06": -0.56, "DD-PBE0": -0.23, "HISS": -0.4, "HSE06, relaxed": -0.52}, {"member": "In:Ga:Zn = 3:1:2, cooled at 10 K/ps", "note": "Over 14 of 21 sites, with a standard error of about 0.13.", "r²SCAN": -0.78, "HSE06": -0.56, "DD-PBE0": -0.25, "HISS": -0.4, "HSE06, relaxed": -0.52}], "agreement": {"margin": 0.18, "all methods": {"on_each_member's_sign": {"agree": 2, "disagree": 1, "too_close_to_tell": 2}, "on_each_pair's_order": {"agree": 7, "disagree": 0, "too_close_to_tell": 3}}, "HSE06 against r²SCAN": {"on_each_member's_sign": {"agree": 4, "disagree": 0, "too_close_to_tell": 1}, "on_each_pair's_order": {"agree": 7, "disagree": 0, "too_close_to_tell": 3}, "mean_difference": 0.25, "mean_absolute_difference_as_percent_of_the_mean_size": 42.4, "mean_absolute_difference_in_changes_between_members_as_percent_of_their_mean_size": 17.5}, "DD-PBE0 against r²SCAN": {"on_each_member's_sign": {"agree": 2, "disagree": 1, "too_close_to_tell": 2}, "on_each_pair's_order": {"agree": 7, "disagree": 0, "too_close_to_tell": 3}, "mean_difference": 0.62, "mean_absolute_difference_as_percent_of_the_mean_size": 105.1, "mean_absolute_difference_in_changes_between_members_as_percent_of_their_mean_size": 45.6}, "HISS against r²SCAN": {"on_each_member's_sign": {"agree": 2, "disagree": 0, "too_close_to_tell": 3}, "on_each_pair's_order": {"agree": 7, "disagree": 0, "too_close_to_tell": 3}, "mean_difference": 0.416, "mean_absolute_difference_as_percent_of_the_mean_size": 70.5, "mean_absolute_difference_in_changes_between_members_as_percent_of_their_mean_size": 23.7}, "HSE06, relaxed against r²SCAN": {"on_each_member's_sign": {"agree": 4, "disagree": 0, "too_close_to_tell": 1}, "on_each_pair's_order": {"agree": 7, "disagree": 0, "too_close_to_tell": 3}, "mean_difference": 0.28, "mean_absolute_difference_as_percent_of_the_mean_size": 47.5, "mean_absolute_difference_in_changes_between_members_as_percent_of_their_mean_size": 11.4}}}, {"quantity": "the mean over sites of the energy of filling the same site's vacancy from H₂, from charge +2 to +1, for each H and with electrons at the conduction edge, in eV", "methods_and_checks": ["Plane-wave PAW DFT, in periodic amorphous cells of about 72 metal atoms that a learned potential quenched and r²SCAN relaxed. r²SCAN found the structures, and the hybrids are single points there. DD-PBE0 has 1/ε∞ of exact exchange, and HISS is a double range-separated hybrid. \"HSE06, relaxed\" is no single point, but has each structure converged again in HSE06. At each charge DFT relaxed starting structures about the site, and for a full shell that stayed there a learned potential proposed more. The lowest form at the site was taken, which needn't be the lowest in the cell. Where hops were searched, it then settled, step by step, into any lower minimum that it reaches with its electrons kept, either over less than 0.2 eV or, if that minimum is no hop away, by a way no higher than its lowest hop. Values are for the settled form unless they say otherwise. Only forms with the H on metal were searched, and a hydroxyl beside trapped electrons may lie lower. Further electrons count as the defect's if a metal within 4.2 Å of the H has a good share of them, so their trap may be a new bond beside it. Some starts at −1 moved metals or an O by 1 to 3 Å to make room for one, and how fast such a form arises is unknown. The learned potential followed up only the first round of those starts, and only where that gave a new or lower form. A formation energy has the Fermi level at the conduction edge, counts O from ½O₂ and H from ½H₂ at rest, and has Kumagai and Oba's correction for a charge's images. A level (q/q′) is the Fermi level at which those charges tie. Levels are counted from the same method's conduction edge in the perfect cell, with its atoms at rest, so a negative one is in the gap and a positive one in the band. A site that has no such form, as one that traps nothing, has no value. Two sites of a cell that give the same values, as where they lead to one form, count once. The methods share their sites, so they can agree on a difference that is only the sites' scatter, and the margin is only about one standard error of a difference. From each method's conduction edge, 29 levels lay on average 0.57 eV higher in r²SCAN than in the RPA with G₀W₀'s edge, and 0.40 higher in HSE06 (19 and 14% of G₀W₀'s gap). DD-PBE0's and HISS's differed from the RPA's by 2 and 5% of it (root mean squares), though their gaps are 17% wider. In a larger sample r²SCAN's offset from the RPA was about 60% greater in Ga₂O₃ than in In-rich films, and HSE06's 35% (from seven and eight levels), so both probably understate a fall in levels with Ga. Shallow forms may ionise in a larger cell, and are commonest in films with little Ga. We found no measured thermodynamic level or formation energy of this defect in an amorphous film, so those and their trends with composition are unchecked. In crystalline ZnO, r²SCAN makes H on an O site a shallow donor, as is observed. Five of hydrogen's harmonic wavenumbers in crystalline ZnO and In₂O₃ were 5.3% from measured ones in r²SCAN (root mean square, with the stretches' anharmonicity taken out), which just misses our bar of 5%. This defect's two were 8% low and 5% high. HSE06's gap of amorphous InGaZnO₄ is 21% under measured ones, and DD-PBE0's and HISS's are 8 to 9% over."], "members": [{"member": "In:Ga:Zn = 0:1:2, cooled at 30 K/ps", "note": "Over 18 of 21 sites, with a standard error of about 0.09.", "r²SCAN": -0.84, "HSE06": -1.1, "DD-PBE0": -1.65, "HISS": -1.59, "HSE06, relaxed": -1.12}, {"member": "In:Ga:Zn = 1:3:6, cooled at 10 K/ps", "note": "Over 20 of 24 sites, with a standard error of about 0.11.", "r²SCAN": -0.42, "HSE06": -0.65, "DD-PBE0": -1.12, "HISS": -1.06, "HSE06, relaxed": -0.67}, {"member": "In:Ga:Zn = 1:1:2, cooled at 30 K/ps", "note": "Over 21 of 24 sites, with a standard error of about 0.11.", "r²SCAN": -0.37, "HSE06": -0.55, "DD-PBE0": -0.98, "HISS": -0.95, "HSE06, relaxed": -0.58}, {"member": "In:Ga:Zn = 2:1:2, cooled at 10 K/ps", "note": "Over 16 of 21 sites, with a standard error of about 0.14.", "r²SCAN": -0.44, "HSE06": -0.59, "DD-PBE0": -0.96, "HISS": -1.03, "HSE06, relaxed": -0.61}, {"member": "In:Ga:Zn = 3:1:2, cooled at 10 K/ps", "note": "Over 17 of 21 sites, with a standard error of about 0.12.", "r²SCAN": -0.05, "HSE06": -0.15, "DD-PBE0": -0.5, "HISS": -0.55, "HSE06, relaxed": -0.19}], "agreement": {"margin": 0.19, "all methods": {"on_each_member's_sign": {"agree": 4, "disagree": 0, "too_close_to_tell": 1}, "on_each_pair's_order": {"agree": 7, "disagree": 0, "too_close_to_tell": 3}}, "HSE06 against r²SCAN": {"on_each_member's_sign": {"agree": 4, "disagree": 0, "too_close_to_tell": 1}, "on_each_pair's_order": {"agree": 7, "disagree": 0, "too_close_to_tell": 3}, "mean_difference": -0.184, "mean_absolute_difference_as_percent_of_the_mean_size": 43.4, "mean_absolute_difference_in_changes_between_members_as_percent_of_their_mean_size": 24.2}, "DD-PBE0 against r²SCAN": {"on_each_member's_sign": {"agree": 4, "disagree": 0, "too_close_to_tell": 1}, "on_each_pair's_order": {"agree": 7, "disagree": 0, "too_close_to_tell": 3}, "mean_difference": -0.618, "mean_absolute_difference_as_percent_of_the_mean_size": 145.8, "mean_absolute_difference_in_changes_between_members_as_percent_of_their_mean_size": 54.5}, "HISS against r²SCAN": {"on_each_member's_sign": {"agree": 4, "disagree": 0, "too_close_to_tell": 1}, "on_each_pair's_order": {"agree": 7, "disagree": 0, "too_close_to_tell": 3}, "mean_difference": -0.612, "mean_absolute_difference_as_percent_of_the_mean_size": 144.3, "mean_absolute_difference_in_changes_between_members_as_percent_of_their_mean_size": 33.9}, "HSE06, relaxed against r²SCAN": {"on_each_member's_sign": {"agree": 4, "disagree": 0, "too_close_to_tell": 1}, "on_each_pair's_order": {"agree": 7, "disagree": 0, "too_close_to_tell": 3}, "mean_difference": -0.21, "mean_absolute_difference_as_percent_of_the_mean_size": 49.5, "mean_absolute_difference_in_changes_between_members_as_percent_of_their_mean_size": 21.8}}}, {"quantity": "the mean over sites of the barrier of the lowest hop found at charge +1 (from H on metal to a hydroxyl), in eV", "methods_and_checks": ["Plane-wave PAW DFT, in periodic amorphous cells of about 72 metal atoms that a learned potential quenched and r²SCAN relaxed. r²SCAN found the structures, and the hybrids are single points there. DD-PBE0 has 1/ε∞ of exact exchange, and HISS is a double range-separated hybrid. \"HSE06, relaxed\" is no single point, but has each structure converged again in HSE06. At each charge DFT relaxed starting structures about the site, and for a full shell that stayed there a learned potential proposed more. The lowest form at the site was taken, which needn't be the lowest in the cell. Where hops were searched, it then settled, step by step, into any lower minimum that it reaches with its electrons kept, either over less than 0.2 eV or, if that minimum is no hop away, by a way no higher than its lowest hop. Values are for the settled form unless they say otherwise. Only forms with the H on metal were searched, and a hydroxyl beside trapped electrons may lie lower. Further electrons count as the defect's if a metal within 4.2 Å of the H has a good share of them, so their trap may be a new bond beside it. Some starts at −1 moved metals or an O by 1 to 3 Å to make room for one, and how fast such a form arises is unknown. The learned potential followed up only the first round of those starts, and only where that gave a new or lower form. A hop moves an O or H by over 1.5 Å to another site, or changes what an H is bonded to. It keeps any trapped electrons at every minimum and saddle on its way, and in r²SCAN has a barrier back of at least 0.15 eV. Its barrier is r²SCAN's highest saddle over the start, with no zero-point energy or correction for images. Where it has several, those within 0.1 eV of that one were tested too, and some lower ones, as where its prefactor is large. Its rate adds the waiting time over any of them that lengthens the wait by a quarter or more in some method. An untested one may still be the slowest. A rate is along that one way, and counts no time in any minimum but the start. A hop's end may fall further. A single hop may be undone, so these aren't the activation energies of diffusion. A hop is a site's lowest of its sort in r²SCAN, even where the defect would sooner ionise. A site has no value where none of that sort was converged, and may have none where its search suggests a lower one, so those that have one needn't be typical. Nor has it one in a method in which the hop is shallow, with a filled level at its start or a counted saddle over the conduction edge or within 0.3 eV of it. Two sites of a cell that give the same values, as where they lead to one form, count once. The methods share their sites, so they can agree on a difference that is only the sites' scatter, and the margin is only about one standard error of a difference. Against the RPA at the same structures, 36 barriers of defects with H were on average 12% lower in r²SCAN, and 7 to 8% in HSE06 and DD-PBE0, while HISS's scattered by 12%. For 24 of bare vacancies, the root mean square difference was 5% in HSE06 and DD-PBE0, 10% in r²SCAN and 14% in HISS. Converged again in cells eight times as large, in r²SCAN at the lower cutoff, 61 barriers moved by 0.10 eV (root mean square; 12% of their mean), and most where the defect rearranges the film widely. Nine more had saddles whose filled level lay over r²SCAN's conduction edge or within 0.3 eV of it, and at least four of those ionised. Even with their electrons kept at the defect, the nine fell by 25% on average (17% in HSE06 at those structures), and two by over 75%. We found no measured barrier or rate that is known to be this defect's, so these values are unchecked. Models of films' anneals and transistors' drift that were built on like calculations have missed their tests against measurements."], "members": [{"member": "In:Ga:Zn = 0:1:2, cooled at 30 K/ps", "note": "Over 20 of 21 sites, with a standard error of about 0.05.", "r²SCAN": 1.27, "HSE06": 1.34, "DD-PBE0": 1.42, "HISS": 1.59, "HSE06, relaxed": 1.34}, {"member": "In:Ga:Zn = 1:3:6, cooled at 10 K/ps", "note": "Over 24 of 24 sites, with a standard error of about 0.07.", "r²SCAN": 1.18, "HSE06": 1.26, "DD-PBE0": 1.32, "HISS": 1.51, "HSE06, relaxed": 1.26}, {"member": "In:Ga:Zn = 1:1:2, cooled at 30 K/ps", "note": "Over 20 of 24 sites, with a standard error of about 0.08.", "r²SCAN": 1.17, "HSE06": 1.23, "DD-PBE0": 1.28, "HISS": 1.45, "HSE06, relaxed": 1.23}, {"member": "In:Ga:Zn = 2:1:2, cooled at 10 K/ps", "note": "Over 19 of 21 sites, with a standard error of about 0.06. In r²SCAN the defect would probably ionise first at 1 of them.", "r²SCAN": 1.21, "HSE06": 1.26, "DD-PBE0": 1.29, "HISS": 1.49, "HSE06, relaxed": 1.26}, {"member": "In:Ga:Zn = 3:1:2, cooled at 10 K/ps", "note": "Over 17 of 21 sites, with a standard error of about 0.11. In r²SCAN the defect would probably ionise first at 5 of them.", "r²SCAN": 1.25, "HSE06": 1.28, "DD-PBE0": 1.3, "HISS": 1.47, "HSE06, relaxed": 1.27}], "agreement": {"margin": 0.16, "all methods": {"on_each_member's_sign": {"agree": 5, "disagree": 0}, "on_each_pair's_order": {"agree": 0, "disagree": 0, "too_close_to_tell": 10}}, "HSE06 against r²SCAN": {"on_each_member's_sign": {"agree": 5, "disagree": 0}, "on_each_pair's_order": {"agree": 0, "disagree": 0, "too_close_to_tell": 10}, "mean_difference": 0.058, "mean_absolute_difference_as_percent_of_the_mean_size": 4.8, "mean_absolute_difference_in_changes_between_members_as_percent_of_their_mean_size": null}, "DD-PBE0 against r²SCAN": {"on_each_member's_sign": {"agree": 5, "disagree": 0}, "on_each_pair's_order": {"agree": 0, "disagree": 0, "too_close_to_tell": 10}, "mean_difference": 0.106, "mean_absolute_difference_as_percent_of_the_mean_size": 8.7, "mean_absolute_difference_in_changes_between_members_as_percent_of_their_mean_size": null}, "HISS against r²SCAN": {"on_each_member's_sign": {"agree": 5, "disagree": 0}, "on_each_pair's_order": {"agree": 0, "disagree": 0, "too_close_to_tell": 10}, "mean_difference": 0.286, "mean_absolute_difference_as_percent_of_the_mean_size": 23.5, "mean_absolute_difference_in_changes_between_members_as_percent_of_their_mean_size": null}, "HSE06, relaxed against r²SCAN": {"on_each_member's_sign": {"agree": 5, "disagree": 0}, "on_each_pair's_order": {"agree": 0, "disagree": 0, "too_close_to_tell": 10}, "mean_difference": 0.056, "mean_absolute_difference_as_percent_of_the_mean_size": 4.6, "mean_absolute_difference_in_changes_between_members_as_percent_of_their_mean_size": null}}}, {"quantity": "the mean over sites of log10 of the rate per second of the lowest hop found at charge +1 (from H on metal to a hydroxyl), at 400 °C", "methods_and_checks": ["Plane-wave PAW DFT, in periodic amorphous cells of about 72 metal atoms that a learned potential quenched and r²SCAN relaxed. r²SCAN found the structures, and the hybrids are single points there. DD-PBE0 has 1/ε∞ of exact exchange, and HISS is a double range-separated hybrid. \"HSE06, relaxed\" is no single point, but has each structure converged again in HSE06. At each charge DFT relaxed starting structures about the site, and for a full shell that stayed there a learned potential proposed more. The lowest form at the site was taken, which needn't be the lowest in the cell. Where hops were searched, it then settled, step by step, into any lower minimum that it reaches with its electrons kept, either over less than 0.2 eV or, if that minimum is no hop away, by a way no higher than its lowest hop. Values are for the settled form unless they say otherwise. Only forms with the H on metal were searched, and a hydroxyl beside trapped electrons may lie lower. Further electrons count as the defect's if a metal within 4.2 Å of the H has a good share of them, so their trap may be a new bond beside it. Some starts at −1 moved metals or an O by 1 to 3 Å to make room for one, and how fast such a form arises is unknown. The learned potential followed up only the first round of those starts, and only where that gave a new or lower form. A hop moves an O or H by over 1.5 Å to another site, or changes what an H is bonded to. It keeps any trapped electrons at every minimum and saddle on its way, and in r²SCAN has a barrier back of at least 0.15 eV. Its barrier is r²SCAN's highest saddle over the start, with no zero-point energy or correction for images. Where it has several, those within 0.1 eV of that one were tested too, and some lower ones, as where its prefactor is large. Its rate adds the waiting time over any of them that lengthens the wait by a quarter or more in some method. An untested one may still be the slowest. A rate is along that one way, and counts no time in any minimum but the start. A hop's end may fall further. A single hop may be undone, so these aren't the activation energies of diffusion. A hop is a site's lowest of its sort in r²SCAN, even where the defect would sooner ionise. A site has no value where none of that sort was converged, and may have none where its search suggests a lower one, so those that have one needn't be typical. Nor has it one in a method in which the hop is shallow, with a filled level at its start or a counted saddle over the conduction edge or within 0.3 eV of it. Rates are from harmonic transition-state theory with quantum modes and no thermal expansion, times Skodje and Truhlar's tunnelling factor for a parabolic barrier. A prefactor is one saddle's rate divided by exp(−barrier/kT), so it includes the zero-point energy, which the barrier leaves out. Every method's rate has r²SCAN's prefactor, in which any other mode within 15 cm⁻¹ of zero counts as 15. Two sites of a cell that give the same values, as where they lead to one form, count once. The methods share their sites, so they can agree on a difference that is only the sites' scatter, and the margin is only about one standard error of a difference. Against the RPA at the same structures, 36 barriers of defects with H were on average 12% lower in r²SCAN, and 7 to 8% in HSE06 and DD-PBE0, while HISS's scattered by 12%. For 24 of bare vacancies, the root mean square difference was 5% in HSE06 and DD-PBE0, 10% in r²SCAN and 14% in HISS. Converged again in cells eight times as large, in r²SCAN at the lower cutoff, 61 barriers moved by 0.10 eV (root mean square; 12% of their mean), and most where the defect rearranges the film widely. Nine more had saddles whose filled level lay over r²SCAN's conduction edge or within 0.3 eV of it, and at least four of those ionised. Even with their electrons kept at the defect, the nine fell by 25% on average (17% in HSE06 at those structures), and two by over 75%. We found no measured barrier or rate that is known to be this defect's, so these values are unchecked. Models of films' anneals and transistors' drift that were built on like calculations have missed their tests against measurements."], "members": [{"member": "In:Ga:Zn = 0:1:2, cooled at 30 K/ps", "note": "Over 19 of 21 sites, with a standard error of about 0.40.", "r²SCAN": 4.5, "HSE06": 4.0, "DD-PBE0": 3.4, "HISS": 2.1, "HSE06, relaxed": 4.0}, {"member": "In:Ga:Zn = 1:3:6, cooled at 10 K/ps", "note": "Over 23 of 24 sites, with a standard error of about 0.49.", "r²SCAN": 4.9, "HSE06": 4.2, "DD-PBE0": 3.8, "HISS": 2.4, "HSE06, relaxed": 4.2}, {"member": "In:Ga:Zn = 1:1:2, cooled at 30 K/ps", "note": "Over 20 of 24 sites, with a standard error of about 0.57.", "r²SCAN": 5.2, "HSE06": 4.8, "DD-PBE0": 4.4, "HISS": 3.1, "HSE06, relaxed": 4.8}, {"member": "In:Ga:Zn = 2:1:2, cooled at 10 K/ps", "note": "Over 18 of 21 sites, with a standard error of about 0.41. In r²SCAN the defect would probably ionise first at 1 of them.", "r²SCAN": 4.7, "HSE06": 4.3, "DD-PBE0": 4.1, "HISS": 2.7, "HSE06, relaxed": 4.4}, {"member": "In:Ga:Zn = 3:1:2, cooled at 10 K/ps", "note": "Over 17 of 21 sites, with a standard error of about 0.77. In r²SCAN the defect would probably ionise first at 5 of them.", "r²SCAN": 4.7, "HSE06": 4.4, "DD-PBE0": 4.3, "HISS": 3.0, "HSE06, relaxed": 4.5}], "agreement": {"margin": 1.09, "all methods": {"on_each_member's_sign": {"agree": 5, "disagree": 0}, "on_each_pair's_order": {"agree": 0, "disagree": 0, "too_close_to_tell": 10}}, "HSE06 against r²SCAN": {"on_each_member's_sign": {"agree": 5, "disagree": 0}, "on_each_pair's_order": {"agree": 0, "disagree": 0, "too_close_to_tell": 10}, "mean_difference": -0.46, "mean_absolute_difference_as_percent_of_the_mean_size": 9.6, "mean_absolute_difference_in_changes_between_members_as_percent_of_their_mean_size": null}, "DD-PBE0 against r²SCAN": {"on_each_member's_sign": {"agree": 5, "disagree": 0}, "on_each_pair's_order": {"agree": 0, "disagree": 0, "too_close_to_tell": 10}, "mean_difference": -0.8, "mean_absolute_difference_as_percent_of_the_mean_size": 16.7, "mean_absolute_difference_in_changes_between_members_as_percent_of_their_mean_size": null}, "HISS against r²SCAN": {"on_each_member's_sign": {"agree": 5, "disagree": 0}, "on_each_pair's_order": {"agree": 0, "disagree": 0, "too_close_to_tell": 10}, "mean_difference": -2.14, "mean_absolute_difference_as_percent_of_the_mean_size": 44.6, "mean_absolute_difference_in_changes_between_members_as_percent_of_their_mean_size": null}, "HSE06, relaxed against r²SCAN": {"on_each_member's_sign": {"agree": 5, "disagree": 0}, "on_each_pair's_order": {"agree": 0, "disagree": 0, "too_close_to_tell": 10}, "mean_difference": -0.42, "mean_absolute_difference_as_percent_of_the_mean_size": 8.8, "mean_absolute_difference_in_changes_between_members_as_percent_of_their_mean_size": null}}}, {"quantity": "the mean over sites of the barrier of the lowest hop found at charge +1 (H moves among the metals), in eV", "methods_and_checks": ["Plane-wave PAW DFT, in periodic amorphous cells of about 72 metal atoms that a learned potential quenched and r²SCAN relaxed. r²SCAN found the structures, and the hybrids are single points there. DD-PBE0 has 1/ε∞ of exact exchange, and HISS is a double range-separated hybrid. \"HSE06, relaxed\" is no single point, but has each structure converged again in HSE06. At each charge DFT relaxed starting structures about the site, and for a full shell that stayed there a learned potential proposed more. The lowest form at the site was taken, which needn't be the lowest in the cell. Where hops were searched, it then settled, step by step, into any lower minimum that it reaches with its electrons kept, either over less than 0.2 eV or, if that minimum is no hop away, by a way no higher than its lowest hop. Values are for the settled form unless they say otherwise. Only forms with the H on metal were searched, and a hydroxyl beside trapped electrons may lie lower. Further electrons count as the defect's if a metal within 4.2 Å of the H has a good share of them, so their trap may be a new bond beside it. Some starts at −1 moved metals or an O by 1 to 3 Å to make room for one, and how fast such a form arises is unknown. The learned potential followed up only the first round of those starts, and only where that gave a new or lower form. A hop moves an O or H by over 1.5 Å to another site, or changes what an H is bonded to. It keeps any trapped electrons at every minimum and saddle on its way, and in r²SCAN has a barrier back of at least 0.15 eV. Its barrier is r²SCAN's highest saddle over the start, with no zero-point energy or correction for images. Where it has several, those within 0.1 eV of that one were tested too, and some lower ones, as where its prefactor is large. Its rate adds the waiting time over any of them that lengthens the wait by a quarter or more in some method. An untested one may still be the slowest. A rate is along that one way, and counts no time in any minimum but the start. A hop's end may fall further. A single hop may be undone, so these aren't the activation energies of diffusion. A hop is a site's lowest of its sort in r²SCAN, even where the defect would sooner ionise. A site has no value where none of that sort was converged, and may have none where its search suggests a lower one, so those that have one needn't be typical. Nor has it one in a method in which the hop is shallow, with a filled level at its start or a counted saddle over the conduction edge or within 0.3 eV of it. Two sites of a cell that give the same values, as where they lead to one form, count once. The methods share their sites, so they can agree on a difference that is only the sites' scatter, and the margin is only about one standard error of a difference. Against the RPA at the same structures, 36 barriers of defects with H were on average 12% lower in r²SCAN, and 7 to 8% in HSE06 and DD-PBE0, while HISS's scattered by 12%. For 24 of bare vacancies, the root mean square difference was 5% in HSE06 and DD-PBE0, 10% in r²SCAN and 14% in HISS. Converged again in cells eight times as large, in r²SCAN at the lower cutoff, 61 barriers moved by 0.10 eV (root mean square; 12% of their mean), and most where the defect rearranges the film widely. Nine more had saddles whose filled level lay over r²SCAN's conduction edge or within 0.3 eV of it, and at least four of those ionised. Even with their electrons kept at the defect, the nine fell by 25% on average (17% in HSE06 at those structures), and two by over 75%. We found no measured barrier or rate that is known to be this defect's, so these values are unchecked. Models of films' anneals and transistors' drift that were built on like calculations have missed their tests against measurements."], "members": [{"member": "In:Ga:Zn = 0:1:2, cooled at 30 K/ps", "note": "Over 15 of 21 sites, with a standard error of about 0.19.", "r²SCAN": 1.75, "HSE06": 1.82, "DD-PBE0": 1.86, "HISS": 1.97, "HSE06, relaxed": 1.82}, {"member": "In:Ga:Zn = 1:3:6, cooled at 10 K/ps", "note": "Over 17 of 24 sites, with a standard error of about 0.14.", "r²SCAN": 1.44, "HSE06": 1.48, "DD-PBE0": 1.49, "HISS": 1.53, "HSE06, relaxed": 1.48}, {"member": "In:Ga:Zn = 1:1:2, cooled at 30 K/ps", "note": "Over 14 of 24 sites, with a standard error of about 0.22.", "r²SCAN": 1.59, "HSE06": 1.65, "DD-PBE0": 1.66, "HISS": 1.74, "HSE06, relaxed": 1.65}, {"member": "In:Ga:Zn = 2:1:2, cooled at 10 K/ps", "note": "Over 13 of 21 sites, with a standard error of about 0.24.", "r²SCAN": 1.72, "HSE06": 1.75, "DD-PBE0": 1.76, "HISS": 1.88, "HSE06, relaxed": 1.74}, {"member": "In:Ga:Zn = 3:1:2, cooled at 10 K/ps", "note": "Over 14 of 21 sites, with a standard error of about 0.12. In r²SCAN the defect would probably ionise first at 5 of them.", "r²SCAN": 1.52, "HSE06": 1.52, "DD-PBE0": 1.53, "HISS": 1.58, "HSE06, relaxed": 1.52}], "agreement": {"margin": 0.35, "all methods": {"on_each_member's_sign": {"agree": 5, "disagree": 0}, "on_each_pair's_order": {"agree": 0, "disagree": 0, "too_close_to_tell": 10}}, "HSE06 against r²SCAN": {"on_each_member's_sign": {"agree": 5, "disagree": 0}, "on_each_pair's_order": {"agree": 0, "disagree": 0, "too_close_to_tell": 10}, "mean_difference": 0.04, "mean_absolute_difference_as_percent_of_the_mean_size": 2.5, "mean_absolute_difference_in_changes_between_members_as_percent_of_their_mean_size": null}, "DD-PBE0 against r²SCAN": {"on_each_member's_sign": {"agree": 5, "disagree": 0}, "on_each_pair's_order": {"agree": 0, "disagree": 0, "too_close_to_tell": 10}, "mean_difference": 0.056, "mean_absolute_difference_as_percent_of_the_mean_size": 3.5, "mean_absolute_difference_in_changes_between_members_as_percent_of_their_mean_size": null}, "HISS against r²SCAN": {"on_each_member's_sign": {"agree": 5, "disagree": 0}, "on_each_pair's_order": {"agree": 0, "disagree": 0, "too_close_to_tell": 10}, "mean_difference": 0.136, "mean_absolute_difference_as_percent_of_the_mean_size": 8.5, "mean_absolute_difference_in_changes_between_members_as_percent_of_their_mean_size": null}, "HSE06, relaxed against r²SCAN": {"on_each_member's_sign": {"agree": 5, "disagree": 0}, "on_each_pair's_order": {"agree": 0, "disagree": 0, "too_close_to_tell": 10}, "mean_difference": 0.038, "mean_absolute_difference_as_percent_of_the_mean_size": 2.4, "mean_absolute_difference_in_changes_between_members_as_percent_of_their_mean_size": null}}}, {"quantity": "the mean over sites of log10 of the rate per second of the lowest hop found at charge +1 (H moves among the metals), at 400 °C", "methods_and_checks": ["Plane-wave PAW DFT, in periodic amorphous cells of about 72 metal atoms that a learned potential quenched and r²SCAN relaxed. r²SCAN found the structures, and the hybrids are single points there. DD-PBE0 has 1/ε∞ of exact exchange, and HISS is a double range-separated hybrid. \"HSE06, relaxed\" is no single point, but has each structure converged again in HSE06. At each charge DFT relaxed starting structures about the site, and for a full shell that stayed there a learned potential proposed more. The lowest form at the site was taken, which needn't be the lowest in the cell. Where hops were searched, it then settled, step by step, into any lower minimum that it reaches with its electrons kept, either over less than 0.2 eV or, if that minimum is no hop away, by a way no higher than its lowest hop. Values are for the settled form unless they say otherwise. Only forms with the H on metal were searched, and a hydroxyl beside trapped electrons may lie lower. Further electrons count as the defect's if a metal within 4.2 Å of the H has a good share of them, so their trap may be a new bond beside it. Some starts at −1 moved metals or an O by 1 to 3 Å to make room for one, and how fast such a form arises is unknown. The learned potential followed up only the first round of those starts, and only where that gave a new or lower form. A hop moves an O or H by over 1.5 Å to another site, or changes what an H is bonded to. It keeps any trapped electrons at every minimum and saddle on its way, and in r²SCAN has a barrier back of at least 0.15 eV. Its barrier is r²SCAN's highest saddle over the start, with no zero-point energy or correction for images. Where it has several, those within 0.1 eV of that one were tested too, and some lower ones, as where its prefactor is large. Its rate adds the waiting time over any of them that lengthens the wait by a quarter or more in some method. An untested one may still be the slowest. A rate is along that one way, and counts no time in any minimum but the start. A hop's end may fall further. A single hop may be undone, so these aren't the activation energies of diffusion. A hop is a site's lowest of its sort in r²SCAN, even where the defect would sooner ionise. A site has no value where none of that sort was converged, and may have none where its search suggests a lower one, so those that have one needn't be typical. Nor has it one in a method in which the hop is shallow, with a filled level at its start or a counted saddle over the conduction edge or within 0.3 eV of it. Rates are from harmonic transition-state theory with quantum modes and no thermal expansion, times Skodje and Truhlar's tunnelling factor for a parabolic barrier. A prefactor is one saddle's rate divided by exp(−barrier/kT), so it includes the zero-point energy, which the barrier leaves out. Every method's rate has r²SCAN's prefactor, in which any other mode within 15 cm⁻¹ of zero counts as 15. Two sites of a cell that give the same values, as where they lead to one form, count once. The methods share their sites, so they can agree on a difference that is only the sites' scatter, and the margin is only about one standard error of a difference. Against the RPA at the same structures, 36 barriers of defects with H were on average 12% lower in r²SCAN, and 7 to 8% in HSE06 and DD-PBE0, while HISS's scattered by 12%. For 24 of bare vacancies, the root mean square difference was 5% in HSE06 and DD-PBE0, 10% in r²SCAN and 14% in HISS. Converged again in cells eight times as large, in r²SCAN at the lower cutoff, 61 barriers moved by 0.10 eV (root mean square; 12% of their mean), and most where the defect rearranges the film widely. Nine more had saddles whose filled level lay over r²SCAN's conduction edge or within 0.3 eV of it, and at least four of those ionised. Even with their electrons kept at the defect, the nine fell by 25% on average (17% in HSE06 at those structures), and two by over 75%. We found no measured barrier or rate that is known to be this defect's, so these values are unchecked. Models of films' anneals and transistors' drift that were built on like calculations have missed their tests against measurements."], "members": [{"member": "In:Ga:Zn = 0:1:2, cooled at 30 K/ps", "note": "Over 15 of 21 sites, with a standard error of about 1.43.", "r²SCAN": 0.4, "HSE06": -0.1, "DD-PBE0": -0.4, "HISS": -1.2, "HSE06, relaxed": -0.1}, {"member": "In:Ga:Zn = 1:3:6, cooled at 10 K/ps", "note": "Over 17 of 24 sites, with a standard error of about 1.01.", "r²SCAN": 2.2, "HSE06": 1.9, "DD-PBE0": 1.9, "HISS": 1.5, "HSE06, relaxed": 1.9}, {"member": "In:Ga:Zn = 1:1:2, cooled at 30 K/ps", "note": "Over 14 of 24 sites, with a standard error of about 1.58.", "r²SCAN": 1.3, "HSE06": 0.9, "DD-PBE0": 0.8, "HISS": 0.2, "HSE06, relaxed": 0.9}, {"member": "In:Ga:Zn = 2:1:2, cooled at 10 K/ps", "note": "Over 13 of 21 sites, with a standard error of about 1.61.", "r²SCAN": 0.4, "HSE06": 0.2, "DD-PBE0": 0.1, "HISS": -0.8, "HSE06, relaxed": 0.2}, {"member": "In:Ga:Zn = 3:1:2, cooled at 10 K/ps", "note": "Over 14 of 21 sites, with a standard error of about 0.74. In r²SCAN the defect would probably ionise first at 5 of them.", "r²SCAN": 1.2, "HSE06": 1.2, "DD-PBE0": 1.2, "HISS": 0.8, "HSE06, relaxed": 1.2}], "agreement": {"margin": 2.28, "all methods": {"on_each_member's_sign": {"agree": 0, "disagree": 0, "too_close_to_tell": 5}, "on_each_pair's_order": {"agree": 0, "disagree": 0, "too_close_to_tell": 10}}, "HSE06 against r²SCAN": {"on_each_member's_sign": {"agree": 0, "disagree": 0, "too_close_to_tell": 5}, "on_each_pair's_order": {"agree": 0, "disagree": 0, "too_close_to_tell": 10}, "mean_difference": -0.28, "mean_absolute_difference_as_percent_of_the_mean_size": null, "mean_absolute_difference_in_changes_between_members_as_percent_of_their_mean_size": null}, "DD-PBE0 against r²SCAN": {"on_each_member's_sign": {"agree": 0, "disagree": 0, "too_close_to_tell": 5}, "on_each_pair's_order": {"agree": 0, "disagree": 0, "too_close_to_tell": 10}, "mean_difference": -0.38, "mean_absolute_difference_as_percent_of_the_mean_size": null, "mean_absolute_difference_in_changes_between_members_as_percent_of_their_mean_size": null}, "HISS against r²SCAN": {"on_each_member's_sign": {"agree": 0, "disagree": 0, "too_close_to_tell": 5}, "on_each_pair's_order": {"agree": 0, "disagree": 0, "too_close_to_tell": 10}, "mean_difference": -1.0, "mean_absolute_difference_as_percent_of_the_mean_size": null, "mean_absolute_difference_in_changes_between_members_as_percent_of_their_mean_size": null}, "HSE06, relaxed against r²SCAN": {"on_each_member's_sign": {"agree": 0, "disagree": 0, "too_close_to_tell": 5}, "on_each_pair's_order": {"agree": 0, "disagree": 0, "too_close_to_tell": 10}, "mean_difference": -0.28, "mean_absolute_difference_as_percent_of_the_mean_size": null, "mean_absolute_difference_in_changes_between_members_as_percent_of_their_mean_size": null}}}]}